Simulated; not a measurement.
{"formula": "Cs3RbNp2Te6", "space_group": "C2/m", "property": "refractive index and optical absorption", "method": {"name": "r²SCAN+rVV10 by independent particles, moved to HSE06's gap, without excitons, local fields, phonons or spin–orbit coupling", "program": "dft", "known_error": "We have no test on magnets, and in our tests on 54 other crystals with direct gaps over 1.2 eV, it missed the refractive index measured below the gap by 3% on average."}, "notes": ["In a magnet one shift for all transitions is crude, and those within an ion's own shell, which colour many such crystals, are missing. With Np, spin–orbit coupling could lower the edge by anything from almost nothing to about 1.2 eV, and no value from this spectrum is corrected for that. If p, d or f levels of Np and Te form a band edge, spin–orbit coupling mixes them, which can brighten a weak or forbidden transition, though not one that parity forbids, and can shrink the spread between polarisations. r²SCAN+rVV10 misplaces the f levels of Np, so the transitions from or to them are unreliable.", "Spin–orbit coupling, which is left out, splits a partly filled f shell, and may change the gap and this spectrum markedly.", "The onsets share the error of HSE06's gap. We have no test on such magnets, and in our tests on four magnetic dioxides of actinides HSE06 missed the measured gap by 0.3 eV on average.", "The remaining notes are on the crystal's structure and ground state.", "A partly filled 5f shell has several states in r²SCAN, and a calculation can end in one that is up to 0.1 eV per atom above the lowest, with another gap and another ranking of the magnetic orders.", "The ground state's moments on neptunium are the spins alone, without the orbital moments that spin–orbit coupling brings. The real moments on neptunium, and their order, may be quite different, or they may vanish.", "With moments on an open 5f shell, the gap in r²SCAN+rVV10 was typically one to two thirds of HSE06's in our tests, both without spin–orbit coupling, which may narrow them.", "With spin–orbit coupling a gap in r²SCAN+rVV10 is usually too narrow, so it needn't be nearer the real one than the gap without.", "r²SCAN+rVV10 can choose the wrong magnetic order, or give one to a crystal that really has none."], "caution": "Some of these results are doubtful; see the notes after them.", "structure": {"cell": {"a": 22.111, "b": 4.653, "c": 10.509, "beta": 107.94}, "sites": [["Cs", "2a", 0, 0, 0], ["Cs", "4i", 0.3485, 0, 0.667], ["Rb", "2c", 0, 0, 0.5], ["Np", "4i", 0.3282, 0, 0.1635], ["Te", "4i", 0.1752, 0, 0.644], ["Te", "4i", 0.1803, 0, 0.0467], ["Te", "4i", 0.4664, 0, 0.2362]], "relaxed_in": "r²SCAN+rVV10", "starting_structure": "a calculated one from the Alexandria database"}, "values": {"refractive_index_at_long_wavelengths": 2.51, "electronic_permittivity": 6.29, "refractive_index_at_589_nm": 2.62, "refractive_index_at_589_nm_by_polarisation": {"nearly perpendicular to the ab plane": 2.42, "at 10° from a": 2.63, "at 6° from b": 2.8}, "birefringence_at_long_wavelengths": 0.321, "birefringence_at_589_nm": 0.372, "abbe_number": null, "onset_of_direct_absorption_at_1_per_μm_eV": 1.21, "onset_above_band_gap_eV": 0.21, "onset_of_direct_absorption_at_10_per_μm_eV": 2.09, "direct_absorption_at_589_nm_per_μm": 10, "efficiency_of_an_ideal_solar_cell_0.5_μm_thick_by_direct_absorption_percent": 26.4}, "ground_state": {"method": "r²SCAN+rVV10", "program": "dft", "energy_above_hull_meV_per_atom": 61, "magnetic_order": "antiferromagnetic"}, "notes_on_the_results": {"notes": ["Every transition is moved up by 0.51 eV, which makes the least direct gap 1.02 eV, as in HSE06. That is also its band gap, to within 0.02 eV.", "The transition across r²SCAN+rVV10's least direct gap is forbidden or nearly so: its Kane energy 2|p|²/m is under 0.01 eV. The first transition at that point whose mean Kane energy is 1 eV or more lies 2.15 eV higher.", "Some polarisation reaches 1 per μm at 1.18 eV, and at 1.33 eV all of them do, a spread of 0.15 eV. The first polarisation lies at 44° from a and the last at 24° from c, 87° apart.", "Up to 8 eV, the mean ε₂, smoothed by 0.1 eV, has peaks of 5.4 at 4.0 eV and 6.0 at 6.9 eV.", "Light of 589 nm lies above the direct gap, so the index there is the real part of a complex one, which we haven't tested and which can change fast with the wavelength. The mean index rises by 0.0208 from 656 to 486 nm, for an Abbe number of 77.6, which doesn't count, since the crystal absorbs at or near those wavelengths.", "Sunlight (AM1.5G) offers 48.0 mA/cm² above the band gap of 1.00 eV, of which a film 500 nm thick on a mirror, with no reflection at its front, absorbs 40.4. With only the radiative loss of a perfect absorber with that gap, a film's efficiency would be 26.4%.", "The remaining notes are on the crystal's structure and ground state.", "Against the structure on which the magnetic orders were first compared, the lowest one's relaxation strains the crystal by up to 1.3%.", "The ground state's band edges weren't searched for again with spin–orbit coupling, so its gap with that may be too wide."]}, "run_times": {"this_property": ["HSE06 single point with band energies, with its SCF unconverged (24 atoms, 6 k-points, bands at 6 k-points, spin-polarised): 3.4 min on 32 vCPUs (Intel Xeon).", "HSE06 single point with band energies, 2 runs (24 atoms, 6 k-points, bands at 6 k-points, spin-polarised): 46 to 72 min each on 32 vCPUs (Intel Xeon).", "PBEsol+U single point, 2 runs (24 atoms, 4 k-points, spin-polarised): 52 s to 20 min each on 4 vCPUs (Intel Xeon).", "PBEsol+U search for the lowest filling of the orbitals (24 atoms, 4 k-points, spin-polarised, light settings): 20 min on 4 vCPUs (Intel Xeon).", "r²SCAN+rVV10 single point with independent-particle optics (24 atoms, 96 k-points, 217 empty bands, k·p interpolation between the k-points, spin-polarised): 4.9 h on 32 vCPUs (Intel Xeon).", "r²SCAN+rVV10 single point with independent-particle optics (24 atoms, 96 k-points, 1 k-point for the optics, 92 empty bands, spin-polarised): 19 min on 16 vCPUs (Intel Xeon).", "Together these used 229 vCPU-hours."]}}